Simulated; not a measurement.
{"fragment": "CHCHCHCHC", "formula": "C5H4", "face": "Mo(321)", "about": "Part of a network of reactions for the thermal atomic layer deposition of Mo on itself. The slab was cut from the crystal at rev-vdW-DF2's lattice (a = 3.149 Å), and is 8.2 Å thick, with its lowest 45% of atoms held. It has narrow (110) terraces, between close-packed steps. In rev-vdW-DF2's tests of this slab with Cl, CO and an adatom, a finer k-mesh than the energies' moved an energy of adsorption by up to 0.02 eV (0.9%), a wider cell (where the site was the same) by 0.010 eV (0.5%), and more held layers by 0.007 eV (0.4%), where the percentages are of those energies' mean size.", "method": "Plane-wave PAW DFT. rev-vdW-DF2 made the structures and vibrations, from starts that learned potentials proposed, and r²SCAN+rVV10, optB88-vdW and RPBE are single points on those structures. optB88-vdW is close kin to rev-vdW-DF2, so their agreement shows little, and RPBE has no dispersion, so it binds large fragments too weakly. A star marks what is adsorbed. Each fragment is alone in its cell on a clean face, where a film that grows is crowded and rough. Energies are electronic, with no zero-point energy unless they say so. The slab is Mo66, with its lowest 30 atoms held, in a cell of 1.11 nm² by 25 Å, with a dipole correction. Its k-mesh is 2×2 shifted for structures and 3×3 for energies, which are extrapolated from a Gaussian smearing of 0.2 eV. Each energy had a search for lower electronic states. rev-vdW-DF2's also tested for a magnet, and the other methods have spin only where it found one. Free molecules and solids were relaxed in rev-vdW-DF2 too, in cells and meshes of their own, and each method has one cutoff for them and the slab. Atoms count as bonded within 1.22 times the sum of their covalent radii plus 0.1 Å, and hollows of different stacking aren't told apart. Wavenumbers are with the slab held still, so by the reduced mass the stretch of a bond to one of its atoms is too low, by up to about half where that atom is much the lighter.", "search": "The learned potential PET-MAD relaxed 112 starts, which were made by docking it at random sites. It then tried 96 changes to the lowest. Another learned potential relaxed 144 more starts. DFT relaxed 5 of the proposed structures.", "known_errors": ["Against 9 binding energies of H, O and small molecules on Ru, Rh and Ir, derived from measurements, the mean absolute error was 0.33 eV (29% of the mean size) in rev-vdW-DF2, 0.49 (43%) in r²SCAN+rVV10, 0.33 (29%) in optB88-vdW and 0.29 (25%) in RPBE. In rev-vdW-DF2, all of them were too strong. RPBE's error is mostly that of NH₃ and two alkanes, which it binds too weakly or not at all. In rev-vdW-DF2, 7 differences between them of over 0.2 eV (0.61 on average) were 25% off, and 100% had the right sign. So rev-vdW-DF2 missed our pass mark (0.2 eV and 25%, with differences under 50% off and 85% right in sign). Trends between faces are barely tested. No measured case had a halogen, a precursor or a large ligand, or was on Mo or a compound.", "A random 75 early fragments were searched again, about three times as hard and from another seed. In rev-vdW-DF2 that found a state over 0.1 eV lower (3% of a mean formation energy) in 6 of them, by at most 0.8 eV. The larger ones among them had had about 50 to 65 starts on PET-MAD, where later ones have 112."], "first_starts_that_became_something_else_on_PET-MAD": {"cyclo[CCHCHCHCH]*": 2, "CHCHCH* + CHC*": 1}, "formation_energy_eV": {"reaction": "5 CH4(g) → CHCHCHCHC* + 8 H2(g)", "rev-vdW-DF2": 3.08, "r²SCAN+rVV10": 3.52, "optB88-vdW": 3.31, "RPBE": 5.14, "range": "2.06 eV, 55% of their mean size (0.44 eV without RPBE)", "signs": "agree"}, "in_rev-vdW-DF2": {"bonded": "C to 3 Mo (×3); C to 1 Mo; C to 2 Mo; H to 1 Mo", "bonds_to_the_slab_Å": {"C1–Mo(s)": [2.06, 2.15, 2.17], "C2–Mo(s)": [2.5, 2.6, 2.66], "C4–Mo(s)": [2.19], "C6–Mo(s)": [2.58, 2.69], "C8–Mo(s)": [2.15, 2.22, 2.27], "H9–Mo(s)": [1.96]}, "own_bonds_Å": {"C1–C2": 1.44, "C2–H3": 1.12, "C2–C4": 1.45, "C4–H5": 1.09, "C4–C6": 1.45, "C6–H7": 1.11, "C6–C8": 1.47, "C8–H9": 1.17}, "bader_charge_e": -2.03, "bader_charges_e": {"C1": -0.81, "C2": -0.2, "H3": -0.01, "C4": -0.19, "H5": 0.05, "C6": -0.18, "H7": 0.01, "C8": -0.65, "H9": -0.04}, "work_function_eV": {"clean": 4.45, "with_it": 4.19}, "d_band_centre_of_the_bonded_atoms_when_clean_eV": -0.2, "largest_move_of_a_slab_atom_Å": 0.16, "wavenumbers_cm-1": "172 227 265 295 325 389 436 453 507 543 601 661 747 821 890 898 1015 1115 1149 1256 1297 1319 1401 2264 2688 2874 3043", "poses_and_their_eV_above_it_on_the_structures_mesh": [["C to 3 Mo (×3); C to 1 Mo; C to 2 Mo; H to 1 Mo", 0.0], ["C to 4 Mo; C to 1 Mo (×2); C to 2 Mo (×2); H to 1 Mo", 0.26], ["C to 4 Mo (×2); C to 1 Mo (×3); H to 1 Mo", 0.51]], "structure_Å": "C1 0.00 0.00 0.31; C2 -0.92 -0.78 1.10; H3 -0.49 -1.67 1.63; C4 -2.14 -0.26 1.69; H5 -2.51 -0.71 2.62; C6 -2.76 0.96 1.22; H7 -3.59 1.31 1.86; C8 -2.04 2.02 0.51; H9 -2.41 3.00 1.03; Mo(s) -1.09 -0.54 -1.48; Mo(s) -0.19 1.95 -0.58; Mo(s) 1.82 0.04 -0.64; Mo(s) -3.12 -1.28 0.02; Mo(s) -1.12 -3.19 0.00; Mo(s) -3.09 1.38 -1.41; Mo(s) -2.14 3.89 -0.69"}, "run_times": ["a search for a fragment's poses with the learned potential PET-MAD (75 atoms): 344 s on 16 vCPUs (Intel Xeon).", "relaxations with a learned potential, and not DFT (75 atoms): 26 s on one shared H100.", "rev-vdW-DF2 relaxation of a slab, 6 runs (66 to 75 atoms): 29 to 266 s each on 16 vCPUs (AMD EPYC, Intel Xeon).", "rev-vdW-DF2 single point on a slab, with a search for lower electronic states, 3 runs (66 to 75 atoms): 16 to 335 s each on 16 vCPUs (AMD EPYC).", "r²SCAN+rVV10 single point on a slab, with a search for lower electronic states, 2 runs (66 to 75 atoms): 117 to 440 s each on 16 vCPUs (AMD EPYC, Intel Xeon).", "optB88-vdW single point on a slab, with a search for lower electronic states, 2 runs (66 to 75 atoms): 36 to 54 s each on 16 vCPUs (AMD EPYC).", "RPBE single point on a slab, with a search for lower electronic states, 2 runs (66 to 75 atoms): 34 to 48 s each on 16 vCPUs (AMD EPYC).", "rev-vdW-DF2 force constants of an adsorbate by finite differences in the DFT code, 2 runs (75 atoms): 561 to 655 s each on 16 vCPUs (AMD EPYC, Intel Xeon)."]}